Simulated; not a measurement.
{"formula": "Pd3Si", "space_group": "Pnma", "property": "relaxed structure and ground state", "method": {"name": "B3LYP", "program": "dft", "in_general": "The crystal is relaxed with density functional theory in a plane-wave PAW code, using B3LYP, a hybrid functional that was fitted to molecules, with a fifth of exact exchange, with spin. DFT starts from a learned potential's guess (PET-MAD or PET-OMat) where that lies near the starting structure, and from the starting structure too where the guess goes far. A few collinear magnetic orders are tried wherever a moment survives, and the relaxation keeps the starting symmetry unless such an order lowers it. All this is at 0 K, for perfectly ordered crystals, without zero-point energy, spin–orbit coupling, a Hubbard U or long-range dispersion forces. Here r²SCAN relaxes each crystal first and searches its magnetic orders. B3LYP then relaxes it again on a coarser k-mesh, and its energy is corrected to the usual mesh by the change that r²SCAN shows between the two. In HSE06, where we tested it, that leaves an error of about 2 meV per atom in an insulator, and up to 20 in a metal. Where both functionals give a crystal no moments and a gap of over 0.15 eV, and r²SCAN shows that the coarser mesh displaces its structure, that is corrected in the same way."}, "notes": ["B3LYP began from r²SCAN's result, and ran on a coarser k-mesh. Its energy is corrected to the usual mesh by the change that r²SCAN shows between the two, which in a metal leaves it uncertain by 5 to 20 meV per atom."], "values": {"volume_Å3_per_atom": 15.29, "density_g_per_cm3": 9.43, "formation_energy_eV_per_atom": -0.623, "band_gap_eV": 0.0, "magnetic_order": "none"}, "structure": {"cell": {"a": 5.931, "b": 7.68, "c": 5.37}, "sites": [["Pd", "4c", 0.009, 0.25, 0.1096], ["Pd", "8d", 0.1737, 0.057, 0.6757], ["Si", "4c", 0.3883, 0.25, 0.9662]], "relaxed_in": "B3LYP", "starting_structure": "a calculated one from the Materials Project", "before_relaxation": {"space_group": "Pnma", "cell": {"a": 5.823, "b": 7.556, "c": 5.292}, "sites": [["Pd", "4c", 0.0054, 0.25, 0.0965], ["Pd", "8d", 0.1783, 0.0521, 0.6769], ["Si", "4c", 0.394, 0.25, 0.9701]]}}, "notes_on_the_results": {"notes": ["Relaxed Pd₃Si: space group Pnma, 16 atoms in the primitive cell, 15.29 Å³ per atom, 9.43 g/cm³", "Neighbours: Pd1 has 2 Si at 2.38 and 2.39 Å (126° apart) and 8 Pd at 2.84 to 3.04 Å. Pd2 has 3 Si (1 at 2.38, 1 at 2.50 and 1 at 2.64 Å) and 10 Pd at 2.84 to 3.07 Å. Si has 8 Pd at 2.38 to 2.64 Å. The shortest Si–Si distance is 3.77 Å.", "DFT ends in this structure both from the starting structure and from a learned potential's guess. Those two relaxations were in r²SCAN, from whose result B3LYP went on.", "Formation energy: −0.623 eV per atom, from fcc Pd (space group Fm-3m, ferromagnetic in the lowest state that our search found in B3LYP, unlike the real metal) and Si (space group Fd-3m).", "Magnetism: no moments. No lower state with moments came from a search in r²SCAN, or from a start with high spins in B3LYP.", "r²SCAN had relaxed the crystal to 14.51 Å³ per atom.", "Band gap (B3LYP): none, so it is a metal."]}, "run_times": {"this_calculation": ["r²SCAN single point, 4 runs (16 atoms): from 11 s (64 k-points) to 21 s (54 k-points, spin-polarised) on 4 vCPUs (AMD EPYC), summing to 65 s.", "r²SCAN single point, 4 runs (16 atoms): from 9 s (360 k-points) to 10 s (144 k-points, spin-polarised, light settings) on 16 vCPUs (AMD EPYC), summing to 39 s.", "r²SCAN relaxation, 3 runs (16 atoms): from 7 s (180 k-points, 2 steps) to 17 s (180 k-points, 7 steps) on 16 vCPUs (AMD EPYC), summing to 33 s.", "B3LYP single point (16 atoms, 64 k-points): 3.5 min on 16 vCPUs (Intel Xeon).", "B3LYP single point, 2 runs (16 atoms, 64 k-points, spin-polarised): 3.7 to 7.9 min each on 32 vCPUs.", "B3LYP relaxation (16 atoms, 64 k-points, 6 steps): 9.5 min on 16 vCPUs (AMD EPYC).", "Together these used 10 vCPU-hours."]}}